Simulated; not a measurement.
{"reaction": "SiPh(NMe2)3 → Si(NMe2)3 + Ph", "what": "Loss of Ph from tris(dimethylamino)(phenyl)silane as a radical, in the gas", "ligands": {"Ph": "phenyl", "NMe2": "dimethylamido"}, "about": "Each species is calculated as one uncharged molecule in vacuum, in its lowest form found, whatever its form in a real solid, liquid or vapour. Molecules are chosen to fill series, and some have never been made.", "series": ["Loss of Ph from MPh(NMe2)3 as a radical, in the gas", "Loss of X from Si(NMe2)3X as a radical, in the gas", "Loss of Ph from SiPhZ3 as a radical, in the gas"], "method": {"program": "The DFT code, in Gaussian basis sets, with all electrons and scalar relativity (X2C).", "structures": "Shapes, conformers and spins were searched with the learned potential OrbMol-v2. The lowest few of each spin were then relaxed in PBE0-D3(BJ), which also gave the harmonic vibrations. That used x2c-TZVPPall on C and H, and the energies' basis on other atoms.", "energies": "Single points on those structures, each with a search for lower electronic states, in x2c-TZVPPall (quadruple zeta from K on) with added diffuse functions, and with no counterpoise correction. Open shells are unrestricted, and so is a singlet where that lowers it. Each species has the spin that is lowest in ωB97M-V, which is the main method. ωB97M(2) is a double hybrid.", "CCSD(T)": "On restricted Hartree–Fock orbitals, in x2c-TZVPPall, plus MP2's change on going to x2c-QZVPPall with added diffuse functions. Hf to Hg instead have cc-pwCVTZ-PP and cc-pwCVQZ-PP, with core potentials. The valence is correlated, with any shells just under it, and the rest is frozen. It isn't extrapolated to a complete basis.", "thermal_terms": "An ideal gas at 1 bar, of rigid rotors with PBE0-D3(BJ)'s unscaled harmonic vibrations. The entropy of modes under about 100 cm⁻¹ is damped by Grimme's formula. Only one conformer counts, so entropies and free energies of floppy molecules are rough. All the methods share these terms, and the spin–orbit shift.", "charges_and_bond_orders": "Intrinsic charges and spin populations come from the DFT code's own form of intrinsic atomic orbitals, and bond orders are Wiberg–Mayer indices in similar orbitals.", "spin_orbit_coupling": "Only degenerate radicals' first-order lowering is counted, from their PBE0 orbitals, or for a free atom from the DFT code's built-in PBE atom."}, "check_against_measurements": "This reaction counts as unchecked, as the check had too few cases like it. On 36 measured main-group bond enthalpies (nearly all to H, halogens or alkyls, and none of them to Ga or In), ωB97M-V is off by a mean of 10 kJ/mol (3.1%), and passes the marks that were set beforehand.", "check_of_the_search": "Of 139 random reactions that were searched again, with 2.5 times the effort and other random starts, 0 of 263 species and 2 of 32 saddles came out over 4 kJ/mol lower. The largest fall in a barrier was 41 kJ/mol (13%). The reaction enthalpies moved by a mean of 0.1 kJ/mol (0.04%). That leaves out 1 whose repeat hadn't ended.", "products_less_reactants": {"enthalpy_at_298_K_kJ_per_mol": {"ωB97M-V": 443.7, "PBE0-D3(BJ)": 414.8, "r²SCAN-D4": 392.4, "ωB97M(2)": 441.9, "CCSD(T)": 434.2}, "agreement": "The 5 values agree on its sign. They span 51 kJ/mol, or 12% of ωB97M-V's.", "its_parts_kJ_per_mol": {"ωB97M-V electronic energy": 455.4, "spin–orbit shift": 0.0, "PBE0-D3(BJ) zero-point energy": -13.9, "heating to 298 K": 2.2}, "PBE0-D3(BJ)_entropy_at_298_K_J_per_mol_K": 210, "ωB97M-V_Gibbs_energy_at_1_bar_kJ_per_mol": {"298 K": 381, "500 K": 338, "700 K": 295}, "D3(BJ)_dispersion's_part_of_PBE0's_value_kJ_per_mol": 28.1}, "the_broken_bond_in_PBE0-D3(BJ)": {"ligand": "Ph", "distances_Å": {"Si–C": 1.875}, "bond_order": 0.8, "relaxed_force_constant_N_per_m": 287, "ligand's_intrinsic_charge_e": -0.32, "ligand's_Bader_charge_e": -0.73, "electronic_energy_to_part_the_unrelaxed_fragments_kJ_per_mol": 446, "their_relaxation_afterwards_kJ_per_mol": {"the rest": -5, "the ligand": -14}}, "ceilings_on_the_rate": {"method": "A rough ceiling, as no path was searched: the equilibrium constant, times the rate at which the two products would rejoin if every collision of hard spheres 5 Å across did so, and at most kT/h. A barrier to rejoining, a change of spin or the need to line up makes the real rate lower, perhaps by powers of ten. It's the forward rate alone, in the high-pressure limit, so a small molecule at a reactor's pressure can be far slower, and a surface far faster. The rates aren't checked against measurements, and an error of 10 kJ/mol changes one 8-fold at 300 °C. The methods share their entropies, whose error can be tenfold too, and isn't in the spread.", "200 °C": {"log10_of_the_rate_per_s": {"ωB97M-V": -28.2, "PBE0-D3(BJ)": -25.0, "r²SCAN-D4": -22.5, "ωB97M(2)": -28.0, "CCSD(T)": -27.2}, "spread_across_methods_in_powers_of_ten": 5.7, "in_ωB97M-V": {"set_by": "the products' parting", "ΔH_kJ_per_mol": 442, "log10_of_the_prefactor_of_exp(−ΔH/RT)_per_s": 20.6}}, "300 °C": {"log10_of_the_rate_per_s": {"ωB97M-V": -19.7, "PBE0-D3(BJ)": -17.0, "r²SCAN-D4": -15.0, "ωB97M(2)": -19.5, "CCSD(T)": -18.8}, "spread_across_methods_in_powers_of_ten": 4.7, "in_ωB97M-V": {"set_by": "the products' parting", "ΔH_kJ_per_mol": 441, "log10_of_the_prefactor_of_exp(−ΔH/RT)_per_s": 20.5}}, "400 °C": {"log10_of_the_rate_per_s": {"ωB97M-V": -13.7, "PBE0-D3(BJ)": -11.5, "r²SCAN-D4": -9.7, "ωB97M(2)": -13.6, "CCSD(T)": -13.0}, "spread_across_methods_in_powers_of_ten": 4.0, "in_ωB97M-V": {"set_by": "the products' parting", "ΔH_kJ_per_mol": 440, "log10_of_the_prefactor_of_exp(−ΔH/RT)_per_s": 20.5}}}, "species": [{"species": "SiPh(NMe2)3", "name": "tris(dimethylamino)(phenyl)silane", "formula": "C12H23N3Si", "spin": "singlet", "starts_relaxed": {"by the learned potential": 32, "by DFT, until clearly higher": 2}, "in_PBE0-D3(BJ)": {"bonds_to_the_centre": [{"ligand": "Ph", "count": 1, "distances_Å": {"Si–C": 1.875}, "bond_order": 0.8, "relaxed_force_constant_N_per_m": 287, "ligand's_intrinsic_charge_e": -0.32}, {"ligand": "NMe2", "count": 3, "distances_Å": {"Si–N": 1.718}, "bond_order": 0.84, "relaxed_force_constant_N_per_m": 419, "ligand's_intrinsic_charge_e": -0.35}], "angles_degrees": {"C–Si–N": [106, 109, 113], "N–Si–N": [105, 111, 113]}, "centre's_charge_e": {"intrinsic": 1.4, "Bader": 3.09}, "dipole_moment_D": 0.25, "highest_filled_level_eV": -6.03, "orbital_gap_eV": 5.56, "zero_point_energy_kJ_per_mol": 894.6, "entropy_at_298_K_J_per_mol_K": 588, "strongest_harmonic_infrared_bands_[cm⁻¹,km/mol]": [[1023, 382], [1329, 217], [2971, 318], [2979, 306], [3010, 209]], "atoms_Å": "Si 0.000 0.000 0.000; C 1.058 1.640 2.103; C 1.965 2.515 2.680; C 3.047 2.976 1.943; C 3.212 2.560 0.631; C 2.299 1.683 0.062; C 1.208 1.201 0.785; H 0.208 1.296 2.684; H 1.827 2.843 3.704; H 3.757 3.661 2.390; H 4.051 2.922 0.049; H 2.436 1.375 -0.969; C -0.041 -2.771 -0.211; N 0.376 -1.597 0.511; C 0.879 -1.901 1.826; H -0.440 -2.497 -1.188; H -0.819 -3.330 0.329; H 0.801 -3.459 -0.366; H 1.701 -2.625 1.768; H 1.264 -1.004 2.311; H 0.105 -2.334 2.476; C 1.222 -0.628 -2.415; N 0.110 -0.037 -1.718; C -0.772 0.704 -2.580; H 1.833 0.125 -2.933; H 1.868 -1.165 -1.718; H 0.881 -1.343 -3.177; H -0.269 1.559 -3.053; H -1.624 1.083 -2.018; H -1.159 0.067 -3.387; C -1.968 1.895 0.581; N -1.564 0.514 0.503; C -2.676 -0.401 0.523; H -1.100 2.553 0.549; H -2.506 2.094 1.516; H -2.638 2.180 -0.244; H -2.322 -1.432 0.530; H -3.339 -0.277 -0.347; H -3.287 -0.251 1.422"}}, {"species": "Si(NMe2)3", "name": "tris(dimethylamido)silicon", "formula": "C6H18N3Si", "spin": "doublet", "⟨S²⟩_in_ωB97M-V": 0.752, "starts_relaxed": {"by the learned potential": 32, "by DFT, until clearly higher": 1}, "in_PBE0-D3(BJ)": {"bonds_to_the_centre": [{"ligand": "NMe2", "count": 3, "distances_Å": {"Si–N": 1.728}, "bond_order": 0.89, "relaxed_force_constant_N_per_m": 370, "ligand's_intrinsic_charge_e": -0.33}], "angles_degrees": {"N–Si–N": [108, 110]}, "centre's_charge_e": {"intrinsic": 1.02, "Bader": 2.32}, "centre's_intrinsic_spin_population": 0.68, "dipole_moment_D": 0.96, "highest_filled_level_eV": -4.45, "orbital_gap_eV": 3.3, "zero_point_energy_kJ_per_mol": 650.1, "entropy_at_298_K_J_per_mol_K": 510, "strongest_harmonic_infrared_bands_[cm⁻¹,km/mol]": [[1016, 439], [1243, 182], [1325, 171], [2982, 630], [3016, 274]], "atoms_Å": "Si 0.000 0.000 0.000; C -2.294 -1.256 -1.024; N -1.234 -1.208 -0.052; C -1.082 -2.426 0.703; H -3.261 -1.434 -0.537; H -2.355 -0.309 -1.560; H -2.146 -2.060 -1.758; H -0.238 -2.343 1.391; H -0.901 -3.293 0.054; H -1.980 -2.638 1.297; C 0.064 0.941 -2.590; N -0.280 1.191 -1.214; C -0.769 2.521 -0.964; H -0.813 1.019 -3.247; H 0.477 -0.064 -2.700; H 0.816 1.653 -2.955; H -0.973 2.652 0.098; H -1.700 2.715 -1.516; H -0.042 3.284 -1.272; C 1.098 1.516 2.009; N -0.021 0.727 1.562; C -1.047 0.552 2.556; H 1.855 1.578 1.225; H 1.572 1.080 2.899; H 0.791 2.539 2.265; H -0.662 0.051 3.454; H -1.862 -0.047 2.151; H -1.459 1.520 2.874"}}, {"species": "Ph", "name": "phenyl radical", "formula": "C6H5", "smiles": "[c]1ccccc1", "spin": "doublet", "⟨S²⟩_in_ωB97M-V": 0.759}], "run_times": ["search over shapes, conformers and spins, with the learned potential OrbMol-v2, 3 runs (11 to 39 atoms): 17 to 173 s each on 4 vCPUs (AMD EPYC).", "PBE0-D3(BJ) relaxations and vibrations, in the DFT code, 2 runs (28 to 39 atoms): 95 to 364 s each on 16 vCPUs (AMD EPYC).", "single points in four functionals, with PBE0's charges and bond orders, in the DFT code, 2 runs (28 to 39 atoms): 55 to 355 s each on 16 vCPUs (AMD EPYC).", "PBE0-D3(BJ) relaxations and vibrations, in the DFT code (11 atoms): 28 s on 4 vCPUs (AMD EPYC).", "single points in four functionals, with PBE0's charges and bond orders, in the DFT code (11 atoms): 41 s on 4 vCPUs (AMD EPYC).", "CCSD(T) in a triple-zeta basis, and MP2 in a quadruple-zeta one, in the DFT code, 2 runs (28 to 39 atoms): 60 to 108 s each on one H200.", "CCSD(T) in a triple-zeta basis, and MP2 in a quadruple-zeta one, in the DFT code (11 atoms): 76 s on 16 vCPUs (AMD EPYC).", "PBE0-D3(BJ) single points of the two unrelaxed fragments, in the DFT code (28 atoms): 9 s on 16 vCPUs (AMD EPYC)."]}